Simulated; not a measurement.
{"formula": "Pt2SbTe2", "space_group": "P6_3/mmc", "property": "Bader charges", "method": {"name": "r²SCAN+rVV10, with Bader's analysis of the density", "program": "our DFT code", "known_error": "In our tests on over 100 crystals, our DFT code's and VASP's mean charges of an element differed by 0.01 e in the median, and by about 0.3 e at most, in perchlorates, where our DFT code's match a calculation with all the electrons."}, "notes": ["A Bader charge is not an oxidation state: in a salt it's usually smaller, and in an alloy it also counts how the atoms share the space.", "Our own script averages the atoms' charges, and gives any maximum of the density on a bond between two like atoms of a non-metal or metalloid to those atoms.", "Electrons between the atoms, as in an electride, count as an atom's unless the density has a maximum there.", "The values leave out spin–orbit coupling."], "structure": {"cell": {"a": 4.091, "c": 16}, "sites": [["Pt", "4e", 0, 0, 0.1608], ["Sb", "2c", "1/3", "2/3", 0.25], ["Te", "4f", "1/3", "2/3", 0.5807]], "relaxed_in": "r²SCAN+rVV10", "starting_structure": "a calculated one from the Alexandria database"}, "values": {"mean_charges_e": {"Pt": -0.6, "Sb": 0.76, "Te": 0.23}, "mean_basin_volumes_Å3": {"Pt": 21.1, "Sb": 19.6, "Te": 27.1}}, "ground_state": {"method": "r²SCAN+rVV10", "program": "our DFT code", "energy_above_hull_meV_per_atom": 31, "magnetic_order": "none"}, "run_times": {"this_property": ["Our DFT code, r²SCAN+rVV10 single point with Bader charges (10 atoms, 576 k-points): 37 s on 4 vCPUs (AMD EPYC)."]}}